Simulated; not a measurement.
{"formula": "MgPtAuZn", "space_group": "F-43m", "property": "optical response and colour of a metal", "method": {"name": "r²SCAN", "program": "dft", "known_error": "In our tests on 21 metals, its reflectance near 633 nm missed the measured one by 4 percentage points in the median, but by 19 to 28 in copper, TiN and AuAl₂, and in an earlier test by 38 in VN."}, "notes": ["The spectrum is that of independent particles, without local fields or spin–orbit coupling. The free electrons' damping isn't calculated, but taken as 0.1 eV. The transitions between bands are smeared by 0.1 eV, and their lifetimes, which would smooth peaks and dips, are left out.", "A reflectance is a flat surface's at normal incidence, and the colour is that of its mirror reflection in daylight. They and ε are means over polarisations. The film is free-standing and has that mean ε, and the sunlight is AM1.5G. The sphere is far smaller than the wavelength, and a value for a range is a mean over photon energy. The dip is the lowest clear local minimum from 390 to 750 nm, and its place is only rough.", "r²SCAN puts the filled d bands of Au too high, so any transitions from them begin too low, in a true metal by some tenths of an eV.", "The lowest plasmon is taken as the first energy at which ε₁ rises through zero with an ε₂ under 2, or under 5 if that zero is sharp. The strongest peak of energy loss can lie far higher. Over 8 eV ε₁ often grazes zero, so the plasmon can be many eV wide, and another zero could have counted. Its energy hasn't been tested against measurement."], "structure": {"cell": {"a": 6.289}, "sites": [["Mg", "4a", 0, 0, 0], ["Pt", "4c", 0.25, 0.25, 0.25], ["Au", "4d", 0.75, 0.75, 0.75], ["Zn", "4b", 0.5, 0.5, 0.5]], "relaxed_in": "r²SCAN", "starting_structure": "a calculated one from the Alexandria database"}, "values": {"unscreened_plasma_energy_of_free_electrons_eV": 8.36, "lowest_plasmon_eV": 14.91, "interband_onset_eV": null, "reflectance_percent": {"450 nm": 63, "550 nm": 59, "633 nm": 75, "650 nm": 79}, "permittivity_at_633_nm": {"ε1": -11, "ε2": 6.8}, "dip_in_reflectance": {"wavelength_nm": 500, "reflectance_percent": 52}, "interband_ε2": {"0.5 eV": 54, "0.75 eV": 35, "1 eV": 21, "1.25 eV": 8.6, "1.5 eV": 4.9, "2 eV": 6.2, "3 eV": 7.6, "5 eV": 4.2}, "plasmonic_quality_−ε1/ε2_at_633_nm": 1.6, "colour_CIELAB": {"L*": 82, "a*": 11, "b*": 0, "C*": 11}, "sunlight_absorbed_by_an_opaque_piece_percent": 21, "daylight_through_a_10_nm_film_percent": 40, "absorption_of_a_small_sphere_in_water_um2_per_um3": {"400 to 700 nm": 23, "700 to 1350 nm": 1.5}, "mean_interband_ε2_from_800_to_2500_nm": 22}, "ground_state": {"method": "r²SCAN", "program": "dft", "energy_above_hull_meV_per_atom": 56, "magnetic_order": "none"}, "notes_on_the_results": {"notes": ["The mean ε₁ first rises through zero at 6.74 eV, but with an ε₂ of 3.8 that is too damped to count as a plasmon. With such a loss a zero counts only if its width is under a fifth of its energy, and this one's width is more than that energy. The lowest zero that is sharp, or has little loss, is the plasmon at 14.91 eV.", "Up to 8 eV, the mean ε₂ of the transitions between bands has local peaks of 71 at 0.4 eV and 13 at 2.6 eV. It is already over 1 at 0.3 eV, the lowest energy that is looked at, so no onset is given. A clear window, in which it stays under 1 just above the plasmon, is looked for only where the plasmon lies under 5 eV.", "Between 0.5 and 5 eV, a small sphere of it in water absorbs with its most prominent peak at 2.35 eV, where its cross-section for each volume is 26 μm² per μm³ and ε is −5.0 + 9.5i. By 5 eV that cross-section has risen further, to 84. The sphere's plasmon needs ε₁ near −3.5 and a small ε₂."]}, "run_times": {"this_property": ["r²SCAN single point with independent-particle optics (4 atoms, 1,024 k-points, 56 bands, k·p interpolation between the k-points): 32 s on 4 vCPUs (Intel Xeon)."]}}